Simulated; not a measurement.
{"formula": "RuB", "space_group": "P6_3/mmc", "property": "orbital make-up of the electronic states", "method": {"name": "r²SCAN, with Löwdin's projections of the states", "program": "our DFT code", "known_error": "In our tests on 61 crystals, our DFT code and VASP agreed within 0.05 eV on a centre and 1 point on a share nine times in ten, but another choice of orbitals often changes a share by 10 to 60% of itself, and typically moves a centre by 0.1 eV, or by 0.3 for an early metal's d and 0.7 for a metal's p."}, "notes": ["Our DFT code projects the states on free atoms' orbitals, made orthogonal by Löwdin's method, and our own script averages over energy, so counts and shares are approximate.", "A shell's centre is the mean energy of the middle 80% of its filled states, over all its element's atoms, and its marks are the means around their 10% and 90% points. Its count includes its share of the bonds, so a formally empty shell has one too.", "Energies are from the Fermi level, and states are counted down to −12 eV, or −17 for B 2p. A shell may have gaps between its marks, so its centre is a mean and needn't be a level. Weight in a distant band can pull a mark far out, and the centre too.", "Densities of states are of both spins, and are converged to about 5%, except beside narrow peaks and in dips. Those at the Fermi level are averaged over about 0.1 eV, so beside a steep edge they take in its tail.", "The rest of the states lies in shells that aren't named, such as most elements' outer s, or in no orbital, as between the atoms. Most metals' empty p shells aren't projected on, so their neighbours' counts and shares take in part of that weight."], "structure": {"cell": {"a": 2.854, "c": 5.745}, "sites": [["Ru", "2a", 0, 0, 0], ["B", "2c", "1/3", "2/3", 0.25]], "relaxed_in": "r²SCAN", "starting_structure": "a calculated one from the Alexandria database"}, "values": {"filled_shells": {"Ru 4d": {"electrons_per_atom": 7.1, "centre_eV": -3.65, "lower_mark_eV": -7.2, "upper_mark_eV": -1.1}, "B 2p": {"electrons_per_atom": 2.2, "centre_eV": -4.4, "lower_mark_eV": -7.5, "upper_mark_eV": -1.9}}, "states_at_the_fermi_level_per_eV_per_atom": 0.24, "mean_states_per_eV_per_atom_in_ranges_from_the_fermi_level": {"−1.5 to 0 eV": 0.39, "−0.3 to 0 eV": 0.23, "0 to 0.3 eV": 0.25, "0 to 1.5 eV": 0.35}, "shares_at_the_fermi_level_percent": {"Ru 4d": 86, "B 2p": 9, "the rest": 5}, "states_at_the_fermi_level_per_eV_per_atom_of_its_element": {"Ru 4d": 0.4, "B 2p": 0.044}}, "ground_state": {"method": "r²SCAN", "program": "our DFT code", "energy_above_hull_meV_per_atom": 69, "magnetic_order": "none"}, "notes_on_the_results": {"notes": ["Within 1.5 eV of the Fermi level the density of states, per eV and atom and averaged over about 0.1 eV, is highest (0.60) at the upper end of that range. Within 1.5 eV of the Fermi level it is lowest (0.23) at −0.15 eV.", "The remaining notes are on the crystal's structure and ground state.", "The crystal lies 69 meV per atom above another structure of this formula, one built by analogy with a form of OsB, in space group P-6m2."]}, "run_times": {"this_property": ["Our DFT code, r²SCAN single point with density of states (4 atoms, 1,176 k-points, 8,112-point k-mesh for the density of states): 13 s on 4 vCPUs (AMD EPYC)."]}}